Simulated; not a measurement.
{"formula": "C8H16Cl3N4S2Sb", "space_group": "P-1", "property": "band gap", "method": {"name": "HSE06, without phonons or spin–orbit coupling, but for the values that name the coupling", "program": "dft", "known_error": ""}, "notes": ["HSE06's band edges were sought on its k-mesh, at points where the ground state's bands lie at or near their edges, and where its own levels pointed to a narrower gap. So a place that symmetry doesn't fix is usually taken from those bands, and is only rough.", "The change that spin–orbit coupling makes to the gap is from HSE06 made self-consistent with it.", "Coordinates of k are in the reciprocal axes of the conventional cell."], "values": {"band_gap_eV": 3.8, "gap_type": "indirect", "valence_top_at": "near k = (−0.31, 0.36, 0.42)", "conduction_bottom_at": "zone-boundary point k = (0, 0, 0.5)", "least_direct_gap_eV": 3.91, "least_direct_gap_at": "near k = (−0.15, 0.28, 0.4)", "band_gap_with_spin_orbit_eV": 3.72, "least_direct_gap_with_spin_orbit_eV": 3.8}, "structure": {"cell": {"a": 7.4, "b": 10.224, "c": 11.839, "alpha": 72.31, "beta": 84.71, "gamma": 73.73}, "sites": [["N", "2i", 0.04, 0.1881, 0.4709], ["N", "2i", 0.2359, 0.2815, 0.964], ["N", "2i", 0.3457, 0.1915, 0.4885], ["N", "2i", 0.4435, 0.2325, 0.8159], ["H", "2i", 0.0569, 0.5919, 0.6077], ["H", "2i", 0.0665, 0.8571, 0.4929], ["H", "2i", 0.0952, 0.703, 0.6886], ["H", "2i", 0.1411, 0.5001, 0.8786], ["H", "2i", 0.1328, 0.2514, 0.0209], ["H", "2i", 0.1667, 0.4187, 0.2277], ["H", "2i", 0.2375, 0.2294, 0.2613], ["H", "2i", 0.234, 0.4545, 0.0214], ["H", "2i", 0.3015, 0.411, 0.4092], ["H", "2i", 0.3783, 0.6385, 0.2546], ["H", "2i", 0.3822, 0.4422, 0.7058], ["H", "2i", 0.451, 0.5446, 0.8553], ["H", "2i", 0.4657, 0.1491, 0.5379], ["H", "2i", 0.4764, 0.2987, 0.3421], ["H", "2i", 0.4446, 0.6278, 0.0507], ["H", "2i", 0.4872, 0.8387, 0.2285], ["Sb", "2i", 0.0149, 0.0602, 0.8029], ["C", "2i", 0.0051, 0.3111, 0.3659], ["C", "2i", 0.1892, 0.3187, 0.2989], ["C", "2i", 0.2024, 0.1359, 0.526], ["C", "2i", 0.2534, 0.426, 0.9386], ["C", "2i", 0.3249, 0.1947, 0.9017], ["C", "2i", 0.3366, 0.3127, 0.383], ["C", "2i", 0.4453, 0.4338, 0.8836], ["C", "2i", 0.4773, 0.3733, 0.7788], ["S", "2i", 0.2386, 0.9829, 0.6482], ["S", "2i", 0.2922, 0.0241, 0.9373], ["Cl", "2i", 0.0075, 0.3208, 0.7041], ["Cl", "2i", 0.135, 0.778, 0.8939], ["Cl", "2i", 0.2814, 0.9181, 0.3543]], "relaxed_in": "r²SCAN+rVV10", "starting_structure": "a measured one from the Crystallography Open Database"}, "ground_state": {"method": "r²SCAN+rVV10", "program": "dft", "energy_above_hull_meV_per_atom": 176, "band_gap_eV": 3.14, "band_gap_with_spin_orbit_eV": 3.07, "magnetic_order": "none"}, "run_times": {"this_property": ["HSE06 single point with band energies, 2 runs (68 atoms, 8 k-points): 53 s (bands at 3 k-points) and 63 s (bands at 7 k-points) on 32 vCPUs (Intel Xeon).", "HSE06+SOC single point with band energies (68 atoms, 8 k-points, bands at 3 k-points): 5.6 min on 32 vCPUs (Intel Xeon).", "Together these used 4.0 vCPU-hours."]}}